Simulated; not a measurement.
{"reaction": "[Ag(H₂O)₄]⁺ + C₁₀H₁₂N₂O₈⁴⁻ ⇌ [Ag(C₁₀H₁₂N₂O₈)(H₂O)]³⁻ + 3 H₂O", "what": "Binding of C₁₀H₁₂N₂O₈⁴⁻, to give Ag(I) with 1 × ethylenediaminetetraacetate, at a net charge of −3", "ligand": {"name": "ethylenediaminetetraacetate", "as_a_neutral_molecule": "C₁₀H₁₆N₂O₈", "SMILES_without_its_movable_protons,_and_with_its_donors_numbered": "[O-:3]C(=[O:7])C[N:1](CC([O-:4])=[O:8])CC[N:2](CC([O-:5])=[O:9])CC([O-:6])=[O:10]"}, "about": "An equilibrium in water at 25 °C and infinite dilution, of the sort that decides what wet etches, cleans and polishes dissolve and keep in solution. A complex here has one central atom, and is given in its lowest form found, with whatever number of bound waters that has. Ions and ligands are crossed to fill series, so many of these species would really precipitate, polymerise or react further, or form too slowly to be seen, and none of that is considered.", "series": ["Binding of C₁₀H₁₂N₂O₈⁴⁻, to give M(I) with 1 × ethylenediaminetetraacetate, at a net charge of −3", "Binding of L, with a charge of −4, to give Ag(I) with 1 × L, at a net charge of −3", "Binding of C₁₀H₁₂N₂O₈⁴⁻, to give Ag(I) with n × ethylenediaminetetraacetate, at a net charge of +1 − 4n"], "method": {"solvent": "There are two models of the water, both inside a continuum. The fuller one gives each solute 12 explicit outer waters, beyond any that are bound to its centre. The other has no outer waters. The continuum has no hydrogen bonds, and hydrates small or highly charged ions too weakly, so without outer waters a reaction that neutralises charge is often too favourable by many powers of ten.", "structures": "The learned potential OrbMol-v2, with a cheap continuum and corrections from DFT, searched the number of bound waters, the donors, the protons' places, the shape and the conformation. The lowest forms were then relaxed in B3LYP-D4 by PySCF, in C-PCM water with SMD's radii, with def2-SVP on H to F, def2-TZVP on heavier atoms (less the main groups' f functions), and diffuse functions on N, chalcogens and halogens. They were ranked by their free energy in ωB97M-V, the main method, less 8 kJ/mol for each bound water, which is our estimate of its gain from outer waters. The lowest was given outer waters, as were any close second and any likely form with one or two more bound waters, which may last only among outer ones. The lowest of those was then taken, by that method and the potential's vibrations, or by DFT's own where those were in doubt. It's used in every method. The model with no outer waters uses the form from which that cluster was begun, which needn't be its own lowest. Except under its clusters, a species is described below as it is with no outer waters.", "outer_waters": "The learned potential searched about 250 arrangements of the outer waters on that form, and B3LYP-D4 relaxed the whole of the likeliest cluster in which the solute keeps its protons and ligands. Its vibrations are from one-sided differences of DFT's forces, less the potential's estimate of their anharmonic error. A solute X has the chemical potential of X(H₂O)₁₂, less that of (H₂O)₁₂ at a twelfth of the liquid's concentration. One minimum so stands for the liquid's many arrangements. Bound waters may come off as it relaxes, which leaves more than 12 outer ones, and those further ones are subtracted at water's own chemical potential. The solute's conformation isn't searched again among the waters, so it may keep an inner hydrogen bond that they would really open. A free ligand, or an ion with only water's ligands, usually has the mean of two or three independent searches. Any CCSD(T) value with outer waters is ωB97M-V's, plus what CCSD(T) changes in the reaction without them, in which each proton is for this counted as H₃O⁺ less H₂O. There is none if a species has another form among the waters.", "free_energies": "All methods share the terms for nuclear motion: a rigid rotor with B3LYP-D4's unscaled harmonic vibrations, from differences of its forces, with Grimme's free-rotor entropy for modes under about 100 cm⁻¹. Small imaginary wavenumbers, which waters' nearly free turns often give, count as real. The terms include the spin's multiplicity and the symmetry number, which for a complex and its clusters is that of its donors on the nearest ideal polyhedron, halved if it's chiral and its ligand isn't. A linear complex has the whole molecule's, if that is larger. Other forms, conformers and orbital degeneracy aren't counted. Solutes are at 1 mol/L, and water is the pure liquid.", "energies": "Final energies are single points by PySCF, in the def2-TZVPD basis with density fitting, in SMD's continuum of water at 25 °C, with SMD18's radii for Br and I and at least 2 Å for each metal. Elements past Kr have def2's scalar-relativistic core potentials, and there is no other relativity, no spin–orbit coupling and no counterpoise correction. The second continuum is C-PCM, with 1.2 times the van der Waals radii (1.32 Å for H, and at least 2.4 Å for metals) and no surface tensions. The values in a vacuum are on the same structures. There most ions with two or more negative charges don't bind their last electrons, which only the basis holds in.", "water": "With outer waters, a water molecule's chemical potential is the step from (H₂O)₁₂ to (H₂O)₁₃, by the means of about 16 searches of each. Without them, it's that of one molecule in the continuum, at 55.34 mol/L.", "properties": "Charges, spins and Wiberg's bond orders are of ωB97M-V's orbitals in SMD, in intrinsic atomic orbitals that are built on the free atoms' Hartree–Fock orbitals. The frontier levels are that calculation's too, where the lowest empty one is often a diffuse state, and the dipole is about the centre of mass.", "tests": "Of 464 species that were searched again with twice the starts, 13 came out over 14 kJ/mol lower with outer waters, which is 2.5 powers of ten in a constant, and 13 as much higher. The largest fall was 25 kJ/mol. Of 925 searches of outer waters on ions that had several, 1 ended over 25 kJ/mol above their middle one, or the lower of two. Such a stray is left out, but wouldn't be noticed in a complex with a ligand, which nearly always has only one. In 189 reactions with no outer waters, ωB97M-V/def2-QZVPPD was 2.9 kJ/mol from the main method on average (4.2% of their free energies' mean size). In 189 reactions with no outer waters, ωB97M-V by Psi4 was 0.9 kJ/mol from the main method on average (1.3% of their free energies' mean size).", "runs": "The runs below include those on rival forms, whose warnings needn't apply to the forms that are used."}, "doubts": ["Some of these results are doubtful; see the notes after them."], "results": [{"model": "with 12 outer waters", "equation": "[Ag(H₂O)₄]⁺ + C₁₀H₁₂N₂O₈⁴⁻ ⇌ [Ag(C₁₀H₁₂N₂O₈)(H₂O)]³⁻ + 3 H₂O", "known_error": "Against 553 binding constants that were measured, or follow from measured constants, ωB97M-V's values with 12 outer waters were 2.5 powers of ten off on average (50% of their mean size), with a mean error of +1.8. The other methods' average misses were: PBE0-D3(BJ) 3.3, r²SCAN-D4 2.9, CCSD(T) 2.5 (on 131). Between like-charged cases that differ only in the ion or the ligand, the 2741 changes were off by 67% of their measured mean size, and 92% of the 1754 of a power of ten or more had the right sign. Within one oxidation state, the 2708 changes were off by 67% of their measured mean size, and 92% of the 1736 of a power of ten or more had the right sign. The check of ωB97M-V, whose marks were 2 powers of ten, 50% and 85%, was missed. For the 80 with a ligand that we class, like this one, as binding by three or more donors, the mean error was +6.2, with a standard deviation of 4.0. For the 23 with this ion, the mean error was +0.3, with a standard deviation of 2.7. For the 21 with this ligand, the mean error was +11.7, with a standard deviation of 2.4. Too few have this case's charges to give an error for those.", "scatter": "Independent searches of one solute's outer waters scatter by about 6 kJ/mol, which here is a standard deviation of about 1.4 in the value.", "log₁₀ K of binding": {"ωB97M-V": 16.6, "PBE0-D3(BJ)": 17.0, "r²SCAN-D4": 17.9}, "agreement": "The 3 methods agree in sign, and span 1.3, or 8% of ωB97M-V's value. They share the structures and the model of the water, whose errors aren't in that spread."}, {"model": "with no outer waters", "equation": "[Ag(H₂O)₅]⁺ + C₁₀H₁₂N₂O₈⁴⁻ ⇌ [Ag(C₁₀H₁₂N₂O₈)(H₂O)]³⁻ + 4 H₂O", "known_error": "Against 553 binding constants that were measured, or follow from measured constants, ωB97M-V's values with no outer waters were 9.3 powers of ten off on average (185% of their mean size), with a mean error of +9.3. The other methods' average misses were: PBE0-D3(BJ) 10.0, r²SCAN-D4 10.1, LC-ωPBE-D3(BJ) 10.4, CCSD(T) 9.1 (on 188). Between like-charged cases that differ only in the ion or the ligand, the 2741 changes were off by 121% of their measured mean size, and 93% of the 1754 of a power of ten or more had the right sign. Within one oxidation state, the 2708 changes were off by 120% of their measured mean size, and 93% of the 1736 of a power of ten or more had the right sign. The check of ωB97M-V, whose marks were 2 powers of ten, 50% and 85%, was missed. For the 80 with a ligand that we class, like this one, as binding by three or more donors, the mean error was +16.8, with a standard deviation of 9.9. For the 23 with this ion, the mean error was +4.9, with a standard deviation of 3.1. For the 21 with this ligand, the mean error was +27.0, with a standard deviation of 9.8. Too few have this case's charges to give an error for those.", "log₁₀ K of binding": {"ωB97M-V": 20.8, "PBE0-D3(BJ)": 21.8, "r²SCAN-D4": 22.5, "LC-ωPBE-D3(BJ)": 22.9}, "agreement": "The 4 methods agree in sign, and span 2.1, or 10% of ωB97M-V's value. They share the structures and the model of the water, whose errors aren't in that spread.", "in_another_continuum": {"ωB97M-V in C-PCM": 26.8}}], "free_energy's_parts_kJ_per_mol": {"ωB97M-V energy in a vacuum": -1224.5, "ωB97M-V SMD solvation": 1122.4, "B3LYP-D4 nuclear motion, with spin and symmetry": -16.5, "total with no outer waters": -118.6, "ωB97M-V change to the model with outer waters": 23.7, "total with 12 outer waters": -94.9}, "species": [{"species": "[Ag(H₂O)₅]⁺", "spin": "singlet", "coordination_number": 5, "shape": "trigonal bipyramidal", "bonds_to_the_centre": [{"donor": "H₂O", "B3LYP-D4_lengths_Å": [2.478, 2.481, 2.489, 2.504, 2.505], "ωB97M-V_bond_orders": [0.09, 0.09, 0.09, 0.09, 0.09]}], "ωB97M-V_charges_e": {"Ag": 0.76, "H₂O, on average": 0.05}, "most_positive_proton": {"on": "O", "ωB97M-V_charge_e": 0.422, "B3LYP-D4_bond_length_Å": 0.97}, "ωB97M-V_levels_eV": {"highest filled": -9.679, "lowest empty": 0.232}, "ωB97M-V_dipole_D": 1.98, "ωB97M-V_SMD_solvation_energy_kJ_per_mol": -294.4, "B3LYP-D4_zero_point_energy_kJ_per_mol": 302.8, "B3LYP-D4_symmetric_stretch_of_the_bonds_to_the_centre_cm⁻¹": 212, "symmetry_number": 6, "searched": {"relaxations by the learned potential": 264, "constitutions ranked by DFT": 9, "forms that DFT began to relax": 9}, "other_forms": [{"form": "[Ag(H₂O)₄]⁺", "spin": "singlet", "shape": "tetrahedral", "donors": {"H₂O": 4}, "free_energy_above_it_with_no_outer_waters_kJ_per_mol": {"ωB97M-V": -2.3, "PBE0-D3(BJ)": -3.1, "r²SCAN-D4": 1.9, "LC-ωPBE-D3(BJ)": -5.5}}, {"form": "[Ag(H₂O)₃]⁺", "spin": "singlet", "shape": "trigonal planar", "donors": {"H₂O": 3}, "free_energy_above_it_with_no_outer_waters_kJ_per_mol": {"ωB97M-V": -5.5, "PBE0-D3(BJ)": -7.2, "r²SCAN-D4": 1.0, "LC-ωPBE-D3(BJ)": -11.2}}, {"form": "[Ag(H₂O)₂]⁺", "spin": "singlet", "shape": "linear", "donors": {"H₂O": 2}, "free_energy_above_it_with_no_outer_waters_kJ_per_mol": {"ωB97M-V": -3.4, "PBE0-D3(BJ)": -7.4, "r²SCAN-D4": 3.2, "LC-ωPBE-D3(BJ)": -12.3}}], "forms_compared_with_outer_waters": {"about": "Each is from its own search, and as DFT left it. Their free energies are by ωB97M-V and the learned potential's vibrations, and are unsure by about 10 kJ/mol. ", "forms": [{"form": "[Ag(H₂O)₄]⁺", "spin": "singlet", "shape": "tetrahedral", "donors": {"H₂O": 4}, "free_energy_kJ_per_mol": 0}, {"form": "[Ag(H₂O)₃]⁺", "spin": "singlet", "shape": "T-shaped", "donors": {"H₂O": 3}, "free_energy_kJ_per_mol": 24}]}, "its_clusters_with_outer_waters": [{"its_form_in_this_cluster": {"form": "[Ag(H₂O)₄]⁺", "spin": "singlet", "shape": "tetrahedral", "donors": {"H₂O": 4}}, "hydrogen_bonds_given_to_the_outer_waters": 8, "hydrogen_bonds_taken_from_them": 4, "ωB97M-V_charge_on_them_e": 0.33, "B3LYP-D4_bonds_to_the_centre_Å": {"H₂O": [2.318, 2.388, 2.488, 2.581]}, "ωB97M-V_chemical_potential_less_that_with_no_outer_waters_kJ_per_mol": -4.4}, {"hydrogen_bonds_given_to_the_outer_waters": 10, "hydrogen_bonds_taken_from_them": 5, "ωB97M-V_charge_on_them_e": 0.33, "B3LYP-D4_bonds_to_the_centre_Å": {"H₂O": [2.447, 2.479, 2.513, 2.534, 2.548]}, "ωB97M-V_chemical_potential_less_that_with_no_outer_waters_kJ_per_mol": -2.5}]}, {"species": "C₁₀H₁₂N₂O₈⁴⁻", "spin": "singlet", "ωB97M-V_most_negative_donor's_charge_e": -0.8, "ωB97M-V_levels_eV": {"highest filled": -7.867, "lowest empty": 1.064}, "ωB97M-V_dipole_D": 9.21, "ωB97M-V_SMD_solvation_energy_kJ_per_mol": -2376.1, "B3LYP-D4_zero_point_energy_kJ_per_mol": 605.6, "symmetry_number": 1, "searched": {"relaxations by the learned potential": 352, "constitutions ranked by DFT": 1, "forms that DFT began to relax": 5}, "its_clusters_with_outer_waters": [{"hydrogen_bonds_given_to_the_outer_waters": 0, "hydrogen_bonds_taken_from_them": 13, "ωB97M-V_charge_on_them_e": -1.1, "ωB97M-V_chemical_potential_less_that_with_no_outer_waters_kJ_per_mol": -44.9}, {"hydrogen_bonds_given_to_the_outer_waters": 0, "hydrogen_bonds_taken_from_them": 13, "ωB97M-V_charge_on_them_e": -1.1, "ωB97M-V_chemical_potential_less_that_with_no_outer_waters_kJ_per_mol": -43.7}, {"hydrogen_bonds_given_to_the_outer_waters": 0, "hydrogen_bonds_taken_from_them": 13, "ωB97M-V_charge_on_them_e": -1.13, "ωB97M-V_chemical_potential_less_that_with_no_outer_waters_kJ_per_mol": -47.0}]}, {"species": "[Ag(C₁₀H₁₂N₂O₈)(H₂O)]³⁻", "spin": "singlet", "coordination_number": 5, "shape": "irregular, and nearest to trigonal bipyramidal", "opposite_each_other": ["H₂O and amine N of C₁₀H₁₂N₂O₈"], "bonds_to_the_centre": [{"donor": "amine N of C₁₀H₁₂N₂O₈", "B3LYP-D4_lengths_Å": [2.407, 2.599], "ωB97M-V_bond_orders": [0.1, 0.07]}, {"donor": "carboxyl O of C₁₀H₁₂N₂O₈", "B3LYP-D4_lengths_Å": [2.471, 2.562], "ωB97M-V_bond_orders": [0.09, 0.08]}, {"donor": "H₂O", "B3LYP-D4_lengths_Å": [2.425], "ωB97M-V_bond_orders": [0.11]}], "ωB97M-V_charges_e": {"Ag": 0.7, "C₁₀H₁₂N₂O₈": -3.58, "H₂O": -0.11}, "most_positive_proton": {"on": "O", "ωB97M-V_charge_e": 0.375, "B3LYP-D4_bond_length_Å": 0.992}, "ωB97M-V_levels_eV": {"highest filled": -7.961, "lowest empty": 0.935}, "ωB97M-V_dipole_D": 10.56, "ωB97M-V_SMD_solvation_energy_kJ_per_mol": -1424.9, "B3LYP-D4_zero_point_energy_kJ_per_mol": 680.7, "symmetry_number": 1, "searched": {"relaxations by the learned potential": 792, "constitutions ranked by DFT": 50, "forms that DFT began to relax": 14}, "other_forms": [{"form": "[Ag(C₁₀H₁₂N₂O₈)]³⁻", "spin": "singlet", "shape": "trigonal prismatic", "donors": {"carboxyl O of C₁₀H₁₂N₂O₈": 4, "amine N of C₁₀H₁₂N₂O₈": 2}, "free_energy_above_it_with_no_outer_waters_kJ_per_mol": {"ωB97M-V": -9.1, "PBE0-D3(BJ)": -3.5, "r²SCAN-D4": -2.2, "LC-ωPBE-D3(BJ)": -10.1}}, {"form": "[Ag(C₁₀H₁₂N₂O₈)]³⁻", "spin": "singlet", "shape": "trigonal bipyramidal", "donors": {"carboxyl O of C₁₀H₁₂N₂O₈": 3, "amine N of C₁₀H₁₂N₂O₈": 2}, "free_energy_above_it_with_no_outer_waters_kJ_per_mol": {"ωB97M-V": -2.8, "PBE0-D3(BJ)": -0.9, "r²SCAN-D4": 2.7, "LC-ωPBE-D3(BJ)": -6.7}}], "B3LYP-D4_harmonic_wavenumbers_cm⁻¹": "25 30 33 46 48 52 57 70 81 84 93 115 122 126 171 180 187 200 213 224 234 263 316 327 347 354 403 422 451 478 521 535 580 596 602 642 659 693 714 721 737 775 832 845 859 869 919 924 931 940 978 985 1000 1019 1021 1047 1079 1134 1143 1156 1206 1265 1277 1283 1289 1309 1314 1354 1357 1361 1365 1393 1412 1416 1422 1428 1442 1446 1450 1454 1455 1459 1472 1568 1569 1572 1575 1643 2967 2969 2984 2987 2998 3002 3083 3091 3096 3102 3108 3111 3221 3313", "B3LYP-D4_atoms_Å": "Ag 0.000 0.000 0.000; O -0.885 -2.102 -2.376; C -1.379 -2.990 -1.625; O -2.335 -3.743 -1.954; C -0.861 -3.197 -0.192; N 0.402 -2.561 0.182; C 1.512 -3.181 -0.553; C 2.867 -2.469 -0.382; O 2.949 -1.252 -0.728; O 3.831 -3.147 0.058; C 0.638 -2.685 1.631; C -0.277 -1.852 2.525; N -0.123 -0.398 2.370; C -1.300 0.317 2.859; C -2.536 0.252 1.941; O -2.368 0.137 0.694; O -3.655 0.377 2.504; C 1.102 0.110 2.979; C 1.583 1.473 2.445; O 2.343 2.126 3.210; O 1.242 1.836 1.285; H -0.818 -4.292 -0.016; H -1.662 -2.814 0.457; H 1.274 -3.165 -1.626; H 1.630 -4.240 -0.251; H 1.683 -2.408 1.827; H 0.538 -3.745 1.945; H -0.084 -2.151 3.575; H -1.328 -2.103 2.325; H -1.055 1.388 2.946; H -1.591 -0.027 3.870; H 1.925 -0.591 2.772; H 1.011 0.176 4.080; O 0.987 -0.190 -2.206; H 1.763 -0.595 -1.731; H 0.353 -0.944 -2.319", "forms_compared_with_outer_waters": {"about": "Each is from its own search, and as DFT left it. Their free energies are by ωB97M-V and the learned potential's vibrations, and are unsure by about 10 kJ/mol. ", "forms": [{"form": "[Ag(C₁₀H₁₂N₂O₈)(H₂O)]³⁻", "spin": "singlet", "shape": "trigonal prismatic", "donors": {"carboxyl O of C₁₀H₁₂N₂O₈": 3, "amine N of C₁₀H₁₂N₂O₈": 2, "H₂O": 1}, "free_energy_kJ_per_mol": 0}, {"form": "[Ag(C₁₀H₁₂N₂O₈)]³⁻", "spin": "singlet", "shape": "trigonal prismatic", "donors": {"carboxyl O of C₁₀H₁₂N₂O₈": 4, "amine N of C₁₀H₁₂N₂O₈": 2}, "free_energy_kJ_per_mol": 10}]}, "its_clusters_with_outer_waters": [{"its_form_in_this_cluster": {"form": "[Ag(C₁₀H₁₂N₂O₈)(H₂O)]³⁻", "spin": "singlet", "shape": "trigonal prismatic", "donors": {"carboxyl O of C₁₀H₁₂N₂O₈": 3, "amine N of C₁₀H₁₂N₂O₈": 2, "H₂O": 1}}, "hydrogen_bonds_given_to_the_outer_waters": 1, "hydrogen_bonds_taken_from_them": 14, "ωB97M-V_charge_on_them_e": -0.9, "B3LYP-D4_bonds_to_the_centre_Å": {"amine N of C₁₀H₁₂N₂O₈": [2.478, 2.505], "carboxyl O of C₁₀H₁₂N₂O₈": [2.504, 2.655, 2.687], "H₂O": [2.524]}, "ωB97M-V_chemical_potential_less_that_with_no_outer_waters_kJ_per_mol": -61.1}], "the_first_cluster's_B3LYP-D4_atoms_Å": "Ag 0.000 0.000 0.000; O -1.268 -1.557 -1.737; C -1.507 -2.692 -1.240; O -2.372 -3.495 -1.689; C -0.772 -3.122 0.031; N 0.492 -2.438 0.293; C 1.524 -2.952 -0.620; C 2.854 -2.191 -0.526; O 2.899 -1.013 -0.976; O 3.845 -2.783 -0.012; C 0.897 -2.563 1.704; C 0.069 -1.723 2.675; N 0.158 -0.271 2.458; C -0.962 0.422 3.089; C -2.281 0.363 2.312; O -2.252 0.278 1.059; O -3.347 0.461 2.990; C 1.437 0.289 2.876; C 1.776 1.650 2.263; O 2.767 2.253 2.774; O 1.108 2.082 1.288; H -0.637 -4.220 0.004; H -1.478 -2.914 0.849; H 1.155 -2.850 -1.650; H 1.711 -4.024 -0.428; H 1.951 -2.272 1.784; H 0.841 -3.619 2.035; H 0.389 -1.984 3.703; H -0.991 -2.006 2.603; H -0.725 1.494 3.169; H -1.134 0.058 4.119; H 2.251 -0.382 2.563; H 1.512 0.375 3.978; O 1.189 0.716 -2.109; H 1.808 -0.005 -1.831; H 0.664 0.360 -2.861; O -5.650 0.436 1.528; H -4.812 0.450 2.060; H -6.355 0.573 2.176; O 4.593 1.086 -0.565; H 3.914 1.791 -0.679; H 4.079 0.253 -0.699; O 4.860 -1.772 2.426; H 4.962 -0.795 2.336; H 4.532 -2.069 1.553; O 5.154 0.973 2.119; H 5.008 1.039 1.142; H 4.351 1.399 2.491; O -3.443 0.587 5.703; H -4.387 0.692 5.892; H -3.388 0.542 4.714; O -3.352 -5.589 -0.241; H -2.963 -4.830 -0.746; H -4.281 -5.346 -0.118; O 2.444 2.882 -0.926; H 1.965 2.702 -0.079; H 2.011 2.260 -1.549; O -4.913 -2.230 -1.541; H -4.557 -1.319 -1.442; H -4.096 -2.759 -1.659; O 3.581 -5.060 1.478; H 3.635 -4.247 0.915; H 2.718 -4.988 1.912; O 3.837 4.347 1.354; H 3.418 3.609 1.865; H 3.631 4.132 0.431; O -0.418 -0.485 -4.049; H -1.100 0.095 -4.419; H -0.858 -0.956 -3.300; O -3.457 0.180 -1.374; H -2.706 -0.359 -1.700; H -3.218 0.297 -0.425"}], "notes_on_the_results": {"doubts": ["[Ag(H₂O)₅]⁺: It has an imaginary wavenumber of 127i cm⁻¹, which was counted as real, so it may not be a minimum."]}, "run_times": ["a search by a learned potential (OrbMol-v2, with a cheap continuum), with single points by B3LYP-D4 in C-PCM water in PySCF, 2 runs (3 to 13 atoms): 18 to 96 s each on 8 vCPUs (AMD EPYC).", "relaxation of the likeliest forms by B3LYP-D4 in C-PCM water, in PySCF, 2 runs (3 to 13 atoms): 17 to 245 s each on 4 vCPUs (AMD EPYC).", "a search by a learned potential (OrbMol-v2, with a cheap continuum), with single points and forces by B3LYP-D4 in C-PCM water in PySCF (16 atoms): 85 s on 8 vCPUs (Intel Xeon).", "relaxation of the likeliest forms by B3LYP-D4 in C-PCM water, in PySCF, 2 runs (16 atoms): 109 to 326 s each on 8 vCPUs (AMD EPYC).", "vibrations by B3LYP-D4 in C-PCM water, in PySCF, 4 runs (3 to 13 atoms): 5 to 359 s each on 4 vCPUs (AMD EPYC, Intel Xeon).", "def2-TZVPD single points in PySCF, in four functionals in SMD water, and in ωB97M-V also in C-PCM and a vacuum, 6 runs (3 to 16 atoms): 11 to 251 s each on 4 vCPUs (AMD EPYC, Intel Xeon).", "vibrations by B3LYP-D4 in C-PCM water, in PySCF (16 atoms): 132 s on 16 vCPUs (AMD EPYC).", "a search of outer waters by a learned potential (OrbMol-v2, with a cheap continuum), 9 runs (46 to 72 atoms): 672 to 2,407 s each on 32 vCPUs (AMD EPYC, Intel Xeon).", "relaxation with outer waters by B3LYP-D4 in C-PCM water, in PySCF, 4 runs (46 to 52 atoms): 470 to 713 s each on 16 vCPUs (AMD EPYC).", "def2-TZVPD single points in PySCF, in three functionals in SMD water, 4 runs (46 to 52 atoms): 553 to 901 s each on 16 vCPUs (AMD EPYC).", "vibrations with outer waters by B3LYP-D4 in C-PCM water, in PySCF, 25 runs (52 to 72 atoms): 1,184 to 6,322 s each on 32 vCPUs (AMD EPYC, Intel Xeon).", "a search by a learned potential (OrbMol-v2, with a cheap continuum), with single points by B3LYP-D4 in C-PCM water in PySCF, 2 runs (32 to 39 atoms): 749 to 1,536 s each on 16 vCPUs (AMD EPYC).", "relaxation of the likeliest forms by B3LYP-D4 in C-PCM water, in PySCF, 3 runs (32 to 39 atoms): 1,535 to 3,479 s each on 16 vCPUs (AMD EPYC, Intel Xeon).", "def2-TZVPD single points in PySCF, in four functionals in SMD water, and in ωB97M-V also in C-PCM and a vacuum, 4 runs (32 atoms): 1,135 to 1,642 s each on 8 vCPUs (AMD EPYC).", "vibrations by B3LYP-D4 in C-PCM water, in PySCF, 4 runs (32 to 36 atoms): 958 to 3,353 s each on 32 vCPUs (AMD EPYC, Intel Xeon).", "relaxation with outer waters by B3LYP-D4 in C-PCM water, in PySCF, 5 runs (68 to 72 atoms): 1,056 to 4,746 s each on 32 vCPUs (AMD EPYC).", "def2-TZVPD single points in PySCF, in three functionals in SMD water, 5 runs (68 to 72 atoms): 1,225 to 1,575 s each on 60 vCPUs (AMD EPYC, Intel Xeon).", "a search by a learned potential (OrbMol-v2, with a cheap continuum), with single points and forces by B3LYP-D4 in C-PCM water in PySCF (42 atoms): 2,522 s on 16 vCPUs (AMD EPYC).", "def2-TZVPD single points in PySCF, in four functionals in SMD water, and in ωB97M-V also in C-PCM and a vacuum, 7 runs (33 to 36 atoms): 824 to 1,514 s each on 16 vCPUs (AMD EPYC, Intel Xeon)."]}